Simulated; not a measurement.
{"formula": "LiEuNiF6", "space_group": "P-31c", "property": "magnetic ground state among collinear orders", "method": {"name": "r²SCAN+U (U = 2.4 eV on Ni)", "program": "dft", "known_error": "On oxides and halides with a U in our tests, it told rightly whether a magnet has a net moment or is an antiferromagnet in 158 of 184, missed measured ordered moments by 0.3 μB on average, and gave an order to 10 of 11 that really have none. Its competing phases and elements may have used any of our builds. Put on one zero, their energies agreed within 0.13 meV per atom in nine of ten, but about one magnetic run in fifty ended in another state."}, "notes": ["The moments are spins alone, and a site's is that within a sphere whose radius is about 0.4 of its atom's shortest bond.", "r²SCAN puts Eu's filled 4f levels too high, which narrows the gap of a compound of divalent Eu or closes it, and its volume can be 5% too small. It also binds trivalent Eu too weakly, by about 0.6 eV for each Eu atom beyond its usual error, in our test against measurement.", "Beside the open 4f shell of trivalent Ce, Eu or Yb, the gap in r²SCAN+U usually opens at the 4f levels, and was 4 to 8 times too narrow in our tests on five oxides."], "caution": "Some of these results are doubtful; see the notes after them.", "structure": {"cell": {"a": 5.109, "c": 9.942}, "sites": [["Li", "2c", "1/3", "2/3", 0.25], ["Eu", "2b", 0, 0, 0], ["Ni", "2d", "2/3", "1/3", 0.25], ["F", "12i", 0.0024, 0.3523, 0.6371]], "relaxed_in": "r²SCAN+U (U = 2.4 eV on Ni)", "starting_structure": "a calculated one from the Open Quantum Materials Database"}, "values": {"magnetic_order": "antiferromagnetic", "kind_of_order_is_decided_in_this_method": false, "net_moment_μB_per_formula_unit": 0.0, "site_moments_μB": {"Eu": [5.9, -5.9], "Ni": [1.74, -1.74], "F": [0.02, -0.02]}, "list_of_orders_from_another_structure_or_filling": [{"order": "the ground state's order (spins opposed in 2/3 of the Ni–Ni pairs at 5.09 Å, 2/3 at 5.81 Å and 1/3 of the Eu–Ni pairs at 3.86 Å)", "energy_meV_per_magnetic_atom": -111}, {"order": "spins opposed in 2/3 of the Ni–Ni pairs at 5.09 Å, 2/3 at 5.81 Å and 2/3 of the Eu–Ni pairs at 3.86 Å", "energy_meV_per_magnetic_atom": -111}, {"order": "spins opposed in 2/3 of the Ni–Ni pairs at 5.09 Å, 1/3 at 5.81 Å and half of the Eu–Ni pairs at 3.86 Å", "energy_meV_per_magnetic_atom": -104}, {"order": "parallel spins", "energy_meV_per_magnetic_atom": 0}, {"order": "Eu opposed to Ni (spins opposed in none of the Ni–Ni pairs at 5.09 Å, none at 5.81 Å and all of the Eu–Ni pairs at 3.86 Å)", "energy_meV_per_magnetic_atom": 5.0}]}, "ground_state": {"method": "r²SCAN+U", "program": "dft", "energy_above_hull_meV_per_atom": 41}, "notes_on_the_results": {"notes": ["By their coarse meshes of k-points, the list's energies can be several meV off.", "Its Eu has a moment of about 6 μB, which marks it as trivalent, or nearly so. The real trivalent ion has no moment in its ground state, since its orbital moment, which is left out here, cancels its spin. r²SCAN+U also puts its one empty majority-spin 4f level at or just above the Fermi level, which closes any real gap or makes it far too narrow.", "The magnetic order is undecided, since the lowest states are too close to rank with confidence. One of them has a net moment of 8.0 μB per formula unit, and the values are for another. Ni spins are opposed in 2/3 of the Ni–Ni pairs at 5.11 Å and in 2/3 at 5.78 Å. Eu spins are parallel out to 4.97 Å, and opposed in 2/3 of the Eu–Eu pairs at 5.11 Å and in 2/3 at 7.13 Å. The spins form (100) layers 1.5 Å apart, three up and three down.", "This is the lowest state found from 12 collinear starts. The list's distances and energies, per Eu or Ni atom, are from rougher runs with fewer k-points, on the structure to which parallel spins first relaxed. With the two compared states relaxed and with the full k-points, this state lies 0.9 meV per Eu or Ni atom below parallel spins. The list leaves out further states, from +3.0 up. In the list, the states at 0 and +5.0 are metals.", "The starting structure's symmetry leaves electrons in a partly filled degenerate level, which this order's lower symmetry splits. Parallel spins weren't found with the same distortion, so the small difference between the two may hold more than a coupling of the spins.", "In its magnetic order, a distortion strains the crystal by up to 1.1% and shifts atoms by up to 0.02 Å, which is averaged out in the structure that is given.", "The list is from before parallel spins gained 114 meV per Eu or Ni atom, so its differences hold much of that gain, and aren't couplings of the spins."]}}